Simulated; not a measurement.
{"material": "amorphous Nb₀.₆Ge₀.₄O₂.₃ on Si", "family": "amorphous insulators on silicon, germanium and other cubic channels", "design": {"channel": "Si", "host": "Nb", "guest": "Ge", "share": 0.4, "nitrogen": 0}, "what": "one periodic stack of amorphous Nb₀.₆Ge₀.₄O₂.₃ and Si(001), with two interfaces", "formula": "Nb20Ge13O92Si88", "method": "A stack is periodic, with two abrupt interfaces on Si(001), and has no native oxide, interlayer, hydrogen or fixed charge. The insulator has just enough extra anions to take the electrons of the faces' cut bonds. The insulator was melted and quenched between the faces by the learned potential PET-MAD, with every mass set to 25 u, under restraints that keep the channel whole, its back bonds free of anions, the anions apart and the film unpolarised. Then r²SCAN relaxed it for up to about eight steps at one k-point, with the channel's inner planes held, and lined up the two sides by the potentials at their atoms. The insulator's edges are medians over 6 cells of the glass alone, which PET-MAD quenched and r²SCAN relaxed. They are from PBE0 with 1/ε∞ of exact exchange, in one snapshot of PET-MAD's zero-point and 300 K vibrations. The channel's edges are HSE06's at r²SCAN's lattice, with the valence edge raised as spin–orbit coupling raises r²SCAN's. The code is our DFT code, but for the channel's lattice and spin–orbit shift and the glass's ε∞, which are VASP's.", "check_against_measurements": {"summary": "This method failed its check, against internal photoemission from one group on 12 channels and photoemission from seven groups on silicon. Between channels, a change in the insulator's conduction edge over the channel's valence edge was 0.68 eV off (root mean square), where 0.5 was allowed and predicting no change gives 0.70. A change of insulator was 0.69 eV off for electrons, against 0.64, and 0.87 for holes, against 0.92. Without silica, both were about twice as far off as predicting no change. Against internal photoemission, the conduction edges of insulators other than silica lay 0.5 eV too low on silicon, on average, and 0.5 eV too high on germanium. Barriers for holes were 0.7 eV too high on average, and Al₂O₃'s and HfO₂'s on silicon 0.9 to 2.3 eV too high. Nine of the alloy channels weren't compared, SiGe among them. The channel's gap, which the barrier for electrons subtracts, is unchecked, as are the density, the permittivity and the bonds.", "properties": {}}, "caveats": ["The potential feels no long-range field, and it sets where the ions near the interface end up, and so the interface's dipole. Melting eight pairs again in r²SCAN moved their mean barriers by up to 0.7 eV, and the standard errors leave that out.", "A stack has a gap if r²SCAN gives it over 0.3 eV at its one k-point. The others are averaged in, and the mean is unsound if they are the majority.", "By our own rule, a cell is partly crystallised if its cations' strongest Bragg peak is over half a perfect crystal's. Glassy ones have 0.15 to 0.4 of it, and some lie between.", "The hybrid's gaps of these glasses can miss those of real films by about 2 eV either way. Silica's is 9.9 eV against a measured 8.9 (Afanas'ev and Stesmans, 2000)."], "this_stack": {"electron_barrier_ev": 1.702, "hole_barrier_ev": 3.364, "r2scan_gap_at_one_k_point_ev": 0.378}, "mean_of_all_stacks": {"electron_barrier_ev": 1.061, "hole_barrier_ev": 4.006, "percent_with_a_gap": 50.0}, "partly_crystallised": false, "strongest_bragg_peak_of_the_cations": 0.238, "mean_atom_of_the_channel_faces": {"bonds_to_insulator_anions": 2.125, "bonds_to_insulator_cations": 0.0, "bonds_along_the_face": 0.0, "share_with_under_four_bonds": 0.0}, "largest_force_left_ev_angstrom": 0.088, "quench_ps": 13.8, "structure_from_learned_potential": {"lattice_angstrom": [[10.88, 0.0, 0.0], [0.0, 10.88, 0.0], [0.0, 0.0, 36.051]], "sites_fractional": [["Si", 0.0327, 0.0158, 0.3789], ["Si", 0.2436, 0.2195, 0.3794], ["Si", 0.9668, 0.483, 0.3786], ["Si", 0.2658, 0.7815, 0.3787], ["Si", 0.47, 0.9919, 0.379], ["Si", 0.7566, 0.2784, 0.379], ["Si", 0.5297, 0.5052, 0.3795], ["Si", 0.7332, 0.7165, 0.3786], ["Si", 0.1258, 0.3728, 0.345], ["Si", 0.3712, 0.1209, 0.3359], ["Si", 0.13, 0.8796, 0.3366], ["Si", 0.3762, 0.623, 0.3451], ["Si", 0.6281, 0.3777, 0.3359], ["Si", 0.8745, 0.1255, 0.3449], ["Si", 0.6235, 0.8747, 0.3448], ["Si", 0.8695, 0.6192, 0.3365], ["Si", 0.9999, 0.2498, 0.3046], ["Si", 0.2498, 0.9999, 0.2987], ["Si", 0.9996, 0.7499, 0.3021], ["Si", 0.2493, 0.4999, 0.3054], ["Si", 0.4995, 0.2496, 0.3014], ["Si", 0.7501, 0.9993, 0.3053], ["Si", 0.4995, 0.7494, 0.3046], ["Si", 0.7493, 0.4994, 0.2987], ["Si", 0.125, 0.125, 0.2641], ["Si", 0.375, 0.375, 0.2641], ["Si", 0.125, 0.625, 0.2641], ["Si", 0.375, 0.875, 0.2641], ["Si", 0.625, 0.125, 0.2641], ["Si", 0.875, 0.375, 0.2641], ["Si", 0.625, 0.625, 0.2641], ["Si", 0.875, 0.875, 0.2641], ["Si", 0.0, 0.0, 0.2263], ["Si", 0.25, 0.25, 0.2263], ["Si", 0.0, 0.5, 0.2263], ["Si", 0.25, 0.75, 0.2263], ["Si", 0.5, 0.0, 0.2263], ["Si", 0.75, 0.25, 0.2263], ["Si", 0.5, 0.5, 0.2263], ["Si", 0.75, 0.75, 0.2263], ["Si", 0.125, 0.375, 0.1886], ["Si", 0.375, 0.125, 0.1886], ["Si", 0.125, 0.875, 0.1886], ["Si", 0.375, 0.625, 0.1886], ["Si", 0.625, 0.375, 0.1886], ["Si", 0.875, 0.125, 0.1886], ["Si", 0.625, 0.875, 0.1886], ["Si", 0.875, 0.625, 0.1886], ["Si", 0.0, 0.25, 0.1509], ["Si", 0.25, 0.0, 0.1509], ["Si", 0.0, 0.75, 0.1509], ["Si", 0.25, 0.5, 0.1509], ["Si", 0.5, 0.25, 0.1509], ["Si", 0.75, 0.0, 0.1509], ["Si", 0.5, 0.75, 0.1509], ["Si", 0.75, 0.5, 0.1509], ["Si", 0.125, 0.125, 0.1132], ["Si", 0.375, 0.375, 0.1132], ["Si", 0.125, 0.625, 0.1132], ["Si", 0.375, 0.875, 0.1132], ["Si", 0.625, 0.125, 0.1132], ["Si", 0.875, 0.375, 0.1132], ["Si", 0.625, 0.625, 0.1132], ["Si", 0.875, 0.875, 0.1132], ["Si", 0.0044, 0.9998, 0.075], ["Si", 0.2452, 0.2509, 0.0737], ["Si", 0.9999, 0.5031, 0.0754], ["Si", 0.2533, 0.7459, 0.0757], ["Si", 0.4983, 0.0004, 0.074], ["Si", 0.7473, 0.251, 0.0754], ["Si", 0.499, 0.5025, 0.0749], ["Si", 0.7443, 0.7522, 0.0753], ["Si", 0.1235, 0.3843, 0.0359], ["Si", 0.3646, 0.1181, 0.0356], ["Si", 0.1152, 0.8551, 0.0399], ["Si", 0.3702, 0.6214, 0.0368], ["Si", 0.6222, 0.3755, 0.0372], ["Si", 0.8791, 0.1304, 0.039], ["Si", 0.6233, 0.8755, 0.0354], ["Si", 0.8684, 0.6242, 0.0391], ["Si", 0.9683, 0.2826, 0.0004], ["Si", 0.2879, 0.001, 0.9825], ["Si", 0.9768, 0.7547, 0.9989], ["Si", 0.266, 0.466, 0.9883], ["Si", 0.4801, 0.2646, 0.0006], ["Si", 0.7862, 0.9788, 0.0033], ["Si", 0.4695, 0.7712, 0.9984], ["Si", 0.7599, 0.4886, 0.9992], ["O", 0.4227, 0.3317, 0.8303], ["O", 0.9971, 0.7487, 0.4747], ["O", 0.0199, 0.2312, 0.9605], ["O", 0.992, 0.7806, 0.7765], ["O", 0.3271, 0.582, 0.9646], ["Nb", 0.3813, 0.6153, 0.7827], ["O", 0.3431, 0.1267, 0.707], ["Nb", 0.0975, 0.6694, 0.8065], ["O", 0.1341, 0.1214, 0.3908], ["O", 0.5322, 0.3081, 0.7119], ["Nb", 0.9994, 0.7494, 0.4279], ["O", 0.2391, 0.9541, 0.8824], ["O", 0.825, 0.2625, 0.8916], ["O", 0.5083, 0.569, 0.8224], ["Ge", 0.698, 0.9527, 0.9275], ["Ge", 0.635, 0.798, 0.7549], ["Nb", 0.8064, 0.4228, 0.8798], ["O", 0.0037, 0.1663, 0.6121], ["O", 0.4283, 0.9421, 0.6586], ["Nb", 0.5028, 0.4655, 0.8615], ["O", 0.2532, 0.2395, 0.6132], ["O", 0.1605, 0.3548, 0.8231], ["O", 0.4046, 0.8071, 0.8311], ["O", 0.9612, 0.2161, 0.8287], ["O", 0.8627, 0.4384, 0.8319], ["O", 0.4982, 0.4154, 0.4136], ["Ge", 0.0782, 0.3335, 0.9273], ["O", 0.4289, 0.4066, 0.6422], ["Nb", 0.2822, 0.8559, 0.6463], ["O", 0.1768, 0.4294, 0.9523], ["Nb", 0.5579, 0.183, 0.8327], ["O", 0.0108, 0.8311, 0.9044], ["O", 0.1725, 0.0387, 0.5658], ["O", 0.6674, 0.2444, 0.413], ["Ge", 0.4105, 0.2777, 0.615], ["O", 0.369, 0.7312, 0.6804], ["O", 0.3361, 0.4308, 0.8866], ["O", 0.7613, 0.2253, 0.7448], ["O", 0.4537, 0.2026, 0.8859], ["O", 0.6279, 0.6149, 0.3906], ["O", 0.4636, 0.2841, 0.5688], ["O", 0.0017, 0.571, 0.4125], ["O", 0.4992, 0.1657, 0.6381], ["O", 0.8655, 0.3772, 0.3904], ["O", 0.3719, 0.8826, 0.3903], ["O", 0.1785, 0.6335, 0.9032], ["O", 0.834, 0.6062, 0.9015], ["Nb", 0.6387, 0.6669, 0.923], ["Ge", 0.9864, 0.9363, 0.7855], ["O", 0.1262, 0.017, 0.7826], ["O", 0.646, 0.5004, 0.8947], ["O", 0.591, 0.066, 0.7093], ["Nb", 0.0027, 0.6555, 0.9055], ["O", 0.8928, 0.8778, 0.9937], ["Ge", 0.4697, 0.1252, 0.9277], ["O", 0.0273, 0.528, 0.7836], ["O", 0.2193, 0.8909, 0.7093], ["O", 0.3996, 0.4857, 0.7524], ["O", 0.4823, 0.7338, 0.7611], ["O", 0.2515, 0.8418, 0.515], ["O", 0.0074, 0.6805, 0.9612], ["O", 0.8212, 0.7528, 0.4124], ["Ge", 0.4671, 0.0819, 0.6783], ["Nb", 0.2715, 0.2766, 0.8548], ["O", 0.9962, 0.928, 0.4127], ["O", 0.1774, 0.7463, 0.4125], ["Nb", 0.4451, 0.4497, 0.6949], ["O", 0.5256, 0.7231, 0.9594], ["O", 0.3175, 0.8281, 0.5958], ["O", 0.5416, 0.2174, 0.9617], ["O", 0.3272, 0.0911, 0.948], ["Ge", 0.3136, 0.5641, 0.916], ["O", 0.272, 0.2368, 0.5141], ["O", 0.7593, 0.0028, 0.8868], ["O", 0.2275, 0.6801, 0.7553], ["O", 0.3664, 0.8751, 0.9869], ["O", 0.6355, 0.3447, 0.8511], ["O", 0.3477, 0.9782, 0.7747], ["O", 0.5083, 0.012, 0.8426], ["O", 0.1705, 0.2488, 0.8974], ["O", 0.5395, 0.9815, 0.9256], ["O", 0.8755, 0.1599, 0.6777], ["Ge", 0.1533, 0.1165, 0.6085], ["O", 0.8635, 0.3841, 0.988], ["O", 0.2773, 0.1249, 0.8341], ["O", 0.2637, 0.5077, 0.6929], ["O", 0.3718, 0.361, 0.9896], ["O", 0.1844, 0.999, 0.6406], ["Nb", 0.2296, 0.0295, 0.7349], ["O", 0.9847, 0.2984, 0.7556], ["Nb", 0.2311, 0.6701, 0.701], ["Nb", 0.4231, 0.2084, 0.5213], ["O", 0.6576, 0.8411, 0.803], ["O", 0.5034, 0.0807, 0.413], ["O", 0.1473, 0.7398, 0.6595], ["O", 0.9999, 0.0805, 0.8961], ["O", 0.9846, 0.4418, 0.9048], ["O", 0.1677, 0.832, 0.8234], ["O", 0.4604, 0.6092, 0.8994], ["O", 0.7198, 0.1419, 0.8293], ["Nb", 0.2921, 0.9438, 0.8229], ["O", 0.7394, 0.8029, 0.9389], ["O", 0.3339, 0.2522, 0.4132], ["O", 0.2513, 0.597, 0.8198], ["O", 0.7501, 0.0444, 0.9644], ["O", 0.7009, 0.5559, 0.9639], ["O", 0.6162, 0.7752, 0.879], ["Nb", 0.9991, 0.3655, 0.8021], ["O", 0.0885, 0.1196, 0.7177], ["O", 0.8921, 0.0061, 0.7511], ["O", 0.5026, 0.2431, 0.4746], ["O", 0.0118, 0.6534, 0.8512], ["O", 0.5336, 0.1835, 0.7813], ["O", 0.5532, 0.5621, 0.6927], ["Ge", 0.5007, 0.2478, 0.4255], ["Nb", 0.2989, 0.9299, 0.5511], ["Nb", 0.9188, 0.1578, 0.7274], ["O", 0.151, 0.9659, 0.9661], ["Ge", 0.8512, 0.141, 0.6281], ["O", 0.92, 0.9687, 0.8285], ["Nb", 0.1104, 0.9667, 0.9131], ["Ge", 0.5581, 0.8532, 0.8405], ["O", 0.429, 0.0359, 0.534], ["Nb", 0.87, 0.1017, 0.858], ["Ge", 0.6074, 0.1979, 0.738]]}, "structure_after_r2scan": {"lattice_angstrom": [[10.88, 0.0, 0.0], [0.0, 10.88, 0.0], [0.0, 0.0, 36.051]], "sites_fractional": [["Si", 0.0325, 0.0156, 0.3794], ["Si", 0.2426, 0.2202, 0.3795], ["Si", 0.9664, 0.4839, 0.3792], ["Si", 0.2651, 0.7825, 0.3795], ["Si", 0.4696, 0.9928, 0.3795], ["Si", 0.7563, 0.2794, 0.3796], ["Si", 0.5294, 0.5065, 0.3797], ["Si", 0.7335, 0.717, 0.379], ["Si", 0.1252, 0.3741, 0.3448], ["Si", 0.3718, 0.1221, 0.3358], ["Si", 0.1288, 0.8789, 0.3367], ["Si", 0.3754, 0.6241, 0.3449], ["Si", 0.6272, 0.3775, 0.3358], ["Si", 0.8741, 0.1256, 0.3448], ["Si", 0.6235, 0.8756, 0.3447], ["Si", 0.8703, 0.6204, 0.3365], ["Si", 0.9998, 0.2498, 0.305], ["Si", 0.2497, 0.9997, 0.2993], ["Si", 0.9997, 0.7498, 0.302], ["Si", 0.2496, 0.5002, 0.3053], ["Si", 0.4996, 0.2497, 0.3012], ["Si", 0.7501, 0.9996, 0.3053], ["Si", 0.4996, 0.7497, 0.305], ["Si", 0.7496, 0.4996, 0.2993], ["Si", 0.125, 0.125, 0.2641], ["Si", 0.375, 0.375, 0.2641], ["Si", 0.125, 0.625, 0.2641], ["Si", 0.375, 0.875, 0.2641], ["Si", 0.625, 0.125, 0.2641], ["Si", 0.875, 0.375, 0.2641], ["Si", 0.625, 0.625, 0.2641], ["Si", 0.875, 0.875, 0.2641], ["Si", 0.0, 0.0, 0.2263], ["Si", 0.25, 0.25, 0.2263], ["Si", 0.0, 0.5, 0.2263], ["Si", 0.25, 0.75, 0.2263], ["Si", 0.5, 0.0, 0.2263], ["Si", 0.75, 0.25, 0.2263], ["Si", 0.5, 0.5, 0.2263], ["Si", 0.75, 0.75, 0.2263], ["Si", 0.125, 0.375, 0.1886], ["Si", 0.375, 0.125, 0.1886], ["Si", 0.125, 0.875, 0.1886], ["Si", 0.375, 0.625, 0.1886], ["Si", 0.625, 0.375, 0.1886], ["Si", 0.875, 0.125, 0.1886], ["Si", 0.625, 0.875, 0.1886], ["Si", 0.875, 0.625, 0.1886], ["Si", 0.0, 0.25, 0.1509], ["Si", 0.25, 0.0, 0.1509], ["Si", 0.0, 0.75, 0.1509], ["Si", 0.25, 0.5, 0.1509], ["Si", 0.5, 0.25, 0.1509], ["Si", 0.75, 0.0, 0.1509], ["Si", 0.5, 0.75, 0.1509], ["Si", 0.75, 0.5, 0.1509], ["Si", 0.125, 0.125, 0.1132], ["Si", 0.375, 0.375, 0.1132], ["Si", 0.125, 0.625, 0.1132], ["Si", 0.375, 0.875, 0.1132], ["Si", 0.625, 0.125, 0.1132], ["Si", 0.875, 0.375, 0.1132], ["Si", 0.625, 0.625, 0.1132], ["Si", 0.875, 0.875, 0.1132], ["Si", 0.0059, 0.9999, 0.0746], ["Si", 0.2442, 0.2523, 0.0733], ["Si", 0.0015, 0.5012, 0.0751], ["Si", 0.2588, 0.7438, 0.0757], ["Si", 0.4985, 0.0009, 0.0739], ["Si", 0.7512, 0.2478, 0.0755], ["Si", 0.5034, 0.4995, 0.0757], ["Si", 0.745, 0.7515, 0.0754], ["Si", 0.1249, 0.3852, 0.0342], ["Si", 0.3639, 0.1192, 0.0357], ["Si", 0.1108, 0.8446, 0.0411], ["Si", 0.3766, 0.618, 0.0374], ["Si", 0.6248, 0.3707, 0.0378], ["Si", 0.882, 0.1285, 0.0377], ["Si", 0.6245, 0.8752, 0.0356], ["Si", 0.8668, 0.6205, 0.0396], ["Si", 0.9724, 0.2823, 0.9999], ["Si", 0.2927, 0.0009, 0.9833], ["Si", 0.9729, 0.7493, 0.9988], ["Si", 0.2763, 0.4789, 0.9934], ["Si", 0.4806, 0.2652, 0.0014], ["Si", 0.7861, 0.9761, 0.0036], ["Si", 0.4732, 0.7693, 0.9996], ["Si", 0.7607, 0.4835, 0.9999], ["O", 0.426, 0.3275, 0.8291], ["O", 0.9938, 0.7474, 0.4752], ["O", 0.03, 0.2354, 0.96], ["O", 0.0011, 0.7822, 0.775], ["O", 0.316, 0.595, 0.9658], ["Nb", 0.3879, 0.6202, 0.7828], ["O", 0.343, 0.1351, 0.7062], ["Nb", 0.1015, 0.6721, 0.807], ["O", 0.1349, 0.1207, 0.3904], ["O", 0.5374, 0.3112, 0.7132], ["Nb", 0.9987, 0.7498, 0.4285], ["O", 0.2479, 0.9483, 0.8828], ["O", 0.8347, 0.2594, 0.8899], ["O", 0.5088, 0.5666, 0.824], ["Ge", 0.702, 0.9466, 0.9272], ["Ge", 0.6481, 0.7993, 0.7558], ["Nb", 0.8108, 0.4215, 0.8791], ["O", 0.0021, 0.1959, 0.6114], ["O", 0.4075, 0.9564, 0.6543], ["Nb", 0.5036, 0.4599, 0.8621], ["O", 0.2599, 0.2324, 0.6155], ["O", 0.1601, 0.3473, 0.8172], ["O", 0.4089, 0.7977, 0.8272], ["O", 0.9549, 0.2167, 0.8253], ["O", 0.8652, 0.4398, 0.8315], ["O", 0.4972, 0.4174, 0.4137], ["Ge", 0.0886, 0.3359, 0.9263], ["O", 0.4275, 0.4068, 0.6433], ["Nb", 0.2631, 0.8636, 0.6439], ["O", 0.2051, 0.4226, 0.9483], ["Nb", 0.5581, 0.1783, 0.8333], ["O", 0.0232, 0.8308, 0.9068], ["O", 0.1543, 0.0527, 0.5647], ["O", 0.6667, 0.2462, 0.4133], ["Ge", 0.4145, 0.2797, 0.615], ["O", 0.3654, 0.7424, 0.6767], ["O", 0.3315, 0.4256, 0.8827], ["O", 0.7598, 0.216, 0.7448], ["O", 0.4633, 0.1999, 0.8861], ["O", 0.6288, 0.6147, 0.3904], ["O", 0.4642, 0.2883, 0.5688], ["O", 0.0018, 0.5709, 0.4131], ["O", 0.509, 0.1726, 0.6383], ["O", 0.8642, 0.3789, 0.3904], ["O", 0.3704, 0.8848, 0.3905], ["O", 0.1771, 0.6226, 0.9024], ["O", 0.8377, 0.6031, 0.9008], ["Nb", 0.6372, 0.6594, 0.9239], ["Ge", 0.9921, 0.9381, 0.7837], ["O", 0.1299, 0.0223, 0.7816], ["O", 0.6507, 0.4957, 0.8942], ["O", 0.5847, 0.0636, 0.7082], ["Nb", 0.0057, 0.6545, 0.9055], ["O", 0.891, 0.8732, 0.9934], ["Ge", 0.4739, 0.1218, 0.9277], ["O", 0.0304, 0.5296, 0.7839], ["O", 0.2165, 0.8964, 0.7082], ["O", 0.4048, 0.4876, 0.7538], ["O", 0.4983, 0.7285, 0.7599], ["O", 0.2241, 0.8584, 0.5118], ["O", 0.0062, 0.6747, 0.9615], ["O", 0.82, 0.7536, 0.4129], ["Ge", 0.4633, 0.0859, 0.6766], ["Nb", 0.2693, 0.2784, 0.8509], ["O", 0.9964, 0.9295, 0.4135], ["O", 0.1783, 0.7468, 0.4134], ["Nb", 0.4458, 0.4505, 0.6959], ["O", 0.5274, 0.7207, 0.9604], ["O", 0.2919, 0.8386, 0.5932], ["O", 0.5408, 0.2144, 0.9626], ["O", 0.3292, 0.0842, 0.9467], ["Ge", 0.3039, 0.5426, 0.9191], ["O", 0.2687, 0.2563, 0.5144], ["O", 0.7739, 0.9939, 0.8877], ["O", 0.2396, 0.6878, 0.7551], ["O", 0.3702, 0.8747, 0.989], ["O", 0.6374, 0.3399, 0.8505], ["O", 0.351, 0.977, 0.7728], ["O", 0.5021, 0.0011, 0.8423], ["O", 0.1681, 0.2502, 0.8934], ["O", 0.5444, 0.9784, 0.9246], ["O", 0.8745, 0.161, 0.6758], ["Ge", 0.1439, 0.1262, 0.6081], ["O", 0.8655, 0.3816, 0.9878], ["O", 0.2875, 0.1219, 0.8336], ["O", 0.2696, 0.5171, 0.6944], ["O", 0.3832, 0.3723, 0.9909], ["O", 0.1581, 0.0023, 0.6393], ["Nb", 0.2309, 0.035, 0.7341], ["O", 0.9763, 0.3066, 0.7514], ["Nb", 0.2348, 0.6801, 0.7007], ["Nb", 0.4179, 0.2169, 0.5208], ["O", 0.6668, 0.8357, 0.8047], ["O", 0.5024, 0.0821, 0.4134], ["O", 0.1395, 0.7428, 0.6602], ["O", 0.0113, 0.0765, 0.8942], ["O", 0.9887, 0.4433, 0.9059], ["O", 0.1744, 0.8352, 0.8223], ["O", 0.4592, 0.5839, 0.9044], ["O", 0.7167, 0.1305, 0.8321], ["Nb", 0.3027, 0.9433, 0.8216], ["O", 0.7409, 0.7956, 0.9381], ["O", 0.3326, 0.2534, 0.4132], ["O", 0.2533, 0.5966, 0.8192], ["O", 0.7506, 0.0395, 0.9642], ["O", 0.7015, 0.5499, 0.9641], ["O", 0.6067, 0.7654, 0.8798], ["Nb", 0.9952, 0.3651, 0.7988], ["O", 0.0907, 0.1275, 0.7178], ["O", 0.8979, 0.0045, 0.7488], ["O", 0.5001, 0.2461, 0.4745], ["O", 0.0124, 0.661, 0.8508], ["O", 0.535, 0.1762, 0.7815], ["O", 0.5495, 0.5665, 0.693], ["Ge", 0.4996, 0.2498, 0.4255], ["Nb", 0.2767, 0.941, 0.5484], ["Nb", 0.9183, 0.158, 0.7254], ["O", 0.1544, 0.963, 0.9689], ["Ge", 0.8471, 0.1906, 0.6266], ["O", 0.9251, 0.97, 0.8267], ["Nb", 0.1225, 0.9669, 0.9139], ["Ge", 0.5598, 0.8449, 0.8403], ["O", 0.4098, 0.0447, 0.5325], ["Nb", 0.8771, 0.0992, 0.8581], ["Ge", 0.6054, 0.1928, 0.7378]]}, "definitions": "The barrier for holes is the channel's valence edge less the insulator's, and that for electrons is the insulator's conduction edge less the channel's. By our own rule, the glass's valence edge passes over one filled level for every 20 anions, which in oxides usually puts it 0.2 to 0.7 eV under the highest, and with nitrogen can put it further. Its conduction edge passes over up to as many empty levels that are spread over fewer than ten atoms.", "run_times": ["r²SCAN and HSE06 on the channel's crystal in our DFT code (8 atoms): 26 s on 16 vCPUs (Intel Xeon).", "melt, quench and vibrations of the glass with PET-MAD, 6 runs (99 atoms): 2,229 to 2,612 s each on 4 vCPUs (AMD EPYC).", "r²SCAN relaxation of the glass in our DFT code, 6 runs (99 atoms): 161 to 704 s each on 16 vCPUs (AMD EPYC, Intel Xeon).", "levels of the glass in our DFT code, once with HSE06 and twice with dielectric-dependent PBE0, 6 runs (99 atoms): 422 to 892 s each on 16 vCPUs (AMD EPYC, Intel Xeon).", "melt and quench of the insulator on the channel with PET-MAD, 10 runs (213 atoms): 1,018 to 1,329 s each on 16 vCPUs (AMD EPYC).", "r²SCAN relaxation of the stack in our DFT code, 10 runs (213 atoms): 157 to 333 s each on 16 vCPUs (AMD EPYC, Intel Xeon)."]}